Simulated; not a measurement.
{"formula": "NbV4Ni4P4", "space_group": "I4/m", "property": "relaxed structure and formation energy", "method": {"name": "r²SCAN", "program": "dft", "known_error": "On magnetic metals in our tests, it missed measured formation enthalpies by 0.08 eV per atom and volumes by 2% on average. Its competing phases and elements may have used any of our builds. Put on one zero, their energies agreed within 0.13 meV per atom in nine of ten, but about one magnetic run in fifty ended in another state."}, "notes": ["A learned potential took the relaxation's first steps, and DFT finished it. No distortion of lower symmetry was looked for, except any that an order of spins or orbitals brings, so the crystal may be unstable against one.", "The hull is built from a list of measured and predicted phases of these elements, in the same method. Most of those were relaxed by a learned potential and then loosely by DFT, which in a few left the potential's cell as it was.", "In our tests the cohesive energies of 22 transition metals missed by 0.4 eV per atom on average, and a compound carries its elements' errors in proportion.", "The states at the Fermi level are averaged over about 0.1 eV.", "Our list of phases has no other structure of this formula, so none was compared."], "caution": "Some of these results are doubtful; see the notes after them.", "values": {"formation_energy_eV_per_atom": -0.785, "energy_above_hull_meV_per_atom": 48, "cohesive_energy_eV_per_atom": 5.19, "band_gap_eV": 0.0, "states_at_fermi_level_per_eV_per_atom": 0.53, "unenhanced_sommerfeld_coefficient_mJ_per_K2_per_mol_of_atoms": 1.24, "density_g_per_cm3": 6.94, "volume_Å3_per_atom": 12.06, "magnetic_order": "antiferromagnetic", "kind_of_order_is_decided_in_this_method": false, "net_moment_μB_per_formula_unit": 0.0, "dimensions_of_bonding": 3, "is_polar": false, "nearest_neighbours_Å": {"Ni–P": 2.16, "V–P": 2.44, "Nb–P": 2.52}, "neighbours": {"Nb": "4 P at 2.52 Å, 8 V at 2.81 Å and 2 Nb at 3.39 Å", "V": "5 P (2 at 2.44, 2 at 2.57 and 1 at 2.59 Å), 4 Ni (2 at 2.70, 1 at 2.71 and 1 at 2.82 Å), 2 Nb at 2.81 Å and 4 V (2 at 3.06 and 2 at 3.18 Å)", "Ni": "3 P (2 at 2.16 and 1 at 2.23 Å), 5 Ni (4 at 2.55 and 1 at 2.69 Å) and 4 V (2 at 2.70, 1 at 2.71 and 1 at 2.82 Å)", "P": "3 Ni (2 at 2.16 and 1 at 2.23 Å), 5 V (2 at 2.44, 2 at 2.57 and 1 at 2.59 Å) and 1 Nb at 2.52 Å"}, "lowest_mixture_of_other_formulas": [{"formula": "V5Ni4P4", "space_group": "I4/m", "share_of_atoms": 0.8, "formation_energy_eV_per_atom": -0.809, "structure_is_by_analogy": true}, {"formula": "Nb5Ni4P4", "space_group": "I4/m", "share_of_atoms": 0.2, "formation_energy_eV_per_atom": -0.927, "structure_is_from": "the Materials Project"}], "energy_above_that_mixture_meV_per_atom": 48}, "structure": {"cell": {"a": 9.611, "c": 3.394}, "sites": [["Nb", "2a", 0, 0, 0], ["V", "8h", 0.3057, 0.3703, 0], ["Ni", "8h", 0.1089, 0.588, 0], ["P", "8h", 0.0618, 0.2552, 0]], "relaxed_in": "r²SCAN", "before_relaxation": {"source": "a calculated one, made by putting other elements into a structure from the Materials Project or the Crystallography Open Database and relaxing it with the learned potential PET-OMat", "space_group": "I4/m", "cell": {"a": 9.666, "c": 3.414}, "sites": [["Nb", "2a", 0, 0, 0], ["V", "8h", 0.3061, 0.3715, 0], ["Ni", "8h", 0.1087, 0.589, 0], ["P", "8h", 0.0632, 0.255, 0]]}}, "notes_on_the_results": {"notes": ["Through its 4 P, Nb shares edges with 8 V, and corners with 4 V and 12 Ni. Through its 5 P, V shares edges with 2 Nb, 6 V and 4 Ni, and corners with 1 Nb, 8 V (V–P–V 136 to 138°) and 7 Ni. Through its 3 P, Ni shares edges with 4 V, and corners with 3 Nb, 7 V and 6 Ni (Ni–P–Ni 71 to 104°).", "The formation energy is relative to bcc Nb, bcc V, ferromagnetic fcc Ni and black P (measured enthalpies usually start from red P or else from white P, which lies higher).", "The magnetic order is undecided, since the lowest states are too close to rank with confidence. Only some starts reach its moments, and DFT often gives such a metal moments that the real one lacks, so this one's may not be real."]}, "run_times": {"relaxation_and_ground_state": ["The learned potential PET-OMat, first guess at the structure, which DFT may not use (13 atoms): 10 s on 4 vCPUs (Intel Xeon).", "r²SCAN single point, 14 runs: from 9 s (13 atoms, 324 k-points, light settings) to 1.8 min (26 atoms, 160 k-points, spin-polarised, light settings) on 4 vCPUs, summing to 9.3 min.", "r²SCAN single point, 2 runs (spin-polarised): 4 s (26 atoms, 162 k-points, light settings) and 5 s (13 atoms, 625 k-points) on one H100 GPU.", "r²SCAN relaxation (13 atoms, 324 k-points, spin-polarised, 5 steps): 39 s on 4 vCPUs (AMD EPYC).", "r²SCAN relaxation (13 atoms, 324 k-points, spin-polarised, 5 steps): 4 s on one H100 GPU.", "r²SCAN relaxation (13 atoms, 324 k-points, 2 steps): 5 s on 16 vCPUs (AMD EPYC).", "r²SCAN single point with band energies (13 atoms, 625 k-points, bands at 348 k-points, spin-polarised): 95 s on 16 vCPUs (AMD EPYC).", "Together these used 67 vCPU-minutes and 13 s of an H100."]}}